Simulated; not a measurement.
{"film": "amorphous In–Zn oxide (In:Zn = 1:3)", "defect": "an oxygen vacancy", "method": "Plane-wave PAW DFT in VASP 6.6.1, with the potentials In_d, Ga_d_GW, Zn, O and H, at 450 eV, in a periodic amorphous cell of about 72 metal atoms, made self-consistent at the one k-point (¼, ¼, ¼). Each run begins with a rough one in PBEsol, which in a charged cell gives a BRMIX warning, as it starts from neutral atoms. Every run is a single point at a structure that r²SCAN relaxed in our DFT code, in a cell that a learned potential had quenched. A defect's structure is a minimum from a search about one site. It needn't be the lowest there, nor its charge the stable one. The cell has one defect for about 100 O, and a uniform background cancels any charge. Its O are matched to the perfect film's by the least movement, which also names any vacant site, and a distance from the defect is from the nearest of that site and its H. r²SCAN and LAK are meta-GGAs, and HSE06 is a screened hybrid. A quadrupole coupling, as NMR sees it, is C_Q = eQV_zz/h, where V_zz is the largest principal value in size of the electric field gradient at the nucleus, with the atoms at rest and no spin. η is that tensor's asymmetry, from 0 to 1, and near 1 the sign of C_Q means little. Q is 2.85783 for ²H, −25.58 for ¹⁷O, 772 for ¹¹⁵In, 107 for ⁷¹Ga and 122 for ⁶⁷Zn, in mb (Pyykkö, Mol. Phys. 116, 1328, 2018), the last good to 8%. The cores are frozen, so their polarisation is left out. The atoms described are any H, any hydroxyl's O, the nearest metal to any H on metal and, where electrons are trapped, the nearby metal or pair of metals whose spheres gain most s electrons in r²SCAN. Beside an H, those must also match the metals that hold the electrons in our DFT code. If that leaves no O or no metal, the most changed one is added, which is that within 4 Å whose 1s level the defect moves most, up or down. In, Ga and Zn count as bonded to O within 2.65, 2.35 and 2.5 Å, and to H within 2.45, 2.2 and 2.25, and H to O within 1.3.", "film's_making": "The film is modelled by 7 cubic, periodic and stoichiometric cells of 153 atoms, with no surface and no hydrogen of their own. A learned potential cooled each from a melt, at 30 K/ps from 1,900 to 700 K, at no pressure. Most compositions were cooled more slowly, but those like this one then tend to crystallise. 3 more of this film's cells were dropped for beginning to crystallise. r²SCAN relaxed the cells to zero pressure, though a cube keeps a shear stress of about 1 GPa, and aged them: it put a vacancy (neutral, and +2) or a proton at each O, or a hydride beside each metal atom, relaxed, undid that and relaxed again, and kept any form that was over 0.04 eV lower with no O–O or metal–metal bond. A wider search can still find lower ones. A sputtered or ALD film isn't made so, and its structure may differ.", "known_errors": "Against PySCF's r²SCAN with all electrons in 11 small molecules, the gradients at In, Ga and Zn were on average 10 to 12% too small with the usual potentials, and 2 to 4% with semicore ones, which free the next s and p shells. With either they were about 4% too small at O, and 3% too large at H. In four cells of amorphous InGaZnO₄, semicore potentials raised In's by 10%, Ga's by 9% and Zn's by 4%. No value here is corrected for that. In five defects' cells with the usual potentials, a cutoff of 600 eV or four k-points moved an element's in r²SCAN by under 1% on average. No larger cell was tried, and no second code has repeated a film.", "lab_check": "Against seven measured couplings of Zn, Ga and O in crystalline oxides and hydroxides, r²SCAN's median miss was 20%, which misses our bar of 15%, LAK's 20% and HSE06's 18%. r²SCAN's were 20 to 26% too small at three Ga, 43% at the one Zn, and up to 17% too large at three O. With semicore potentials, which we tried afterwards, its median miss was 18%. We found none at In or H, or in a film.", "series": "Quadrupole couplings: oxygen vacancies in amorphous In–Zn oxide (In:Zn = 1:3)", "cell": {"name": "cell 4, site 100, from a later search", "atoms_with_no_defect": "In18 Zn54 O81", "side_Å": 12.36, "film's_density_g/cm³": 6.03}, "charge": "+2", "metals_about_the_vacant_site_in_the_perfect_film": "InZn3", "atoms_within_4_Å_of_the_defect_or_described_below,_by_their_numbers_in_this_cell,_xyz_in_Å": "the vacant site: 0.00 0.00 0.00; O 126: 0.91 1.18 -1.22; Zn 27: 0.92 -0.61 -1.99; In 10: -1.14 1.92 -0.58; O 96: -1.54 1.27 1.50; Zn 39: 1.62 -1.41 1.46; Zn 63: -1.45 -0.61 2.21; Zn 68: 1.92 1.90 0.41; O 146: -0.26 -2.22 -1.59; O 110: -2.23 0.41 -1.73; O 116: 2.63 0.22 1.16; O 89: 0.19 -1.66 2.60; O 131: -2.45 -1.72 0.95; In 11: -2.37 -1.78 -1.29; O 120: 0.35 3.22 0.37; Zn 18: -0.31 2.82 2.25; O 112: 2.71 -2.45 0.30; O 80: 0.00 -0.46 -3.79; O 124: 2.69 -1.26 -2.50; In 8: 1.12 3.01 -2.31", "nuclei": [{"nucleus": "¹⁷O of atom 126", "is": "the most changed O within 4 Å", "neighbours_(and_how_many_O_each_metal_has)": "Zn at 1.95 Å (4 O), Zn at 2.05 Å (5 O), In at 2.14 Å (4 O), In at 2.27 Å (6 O)", "from_the_defect_Å": 1.93, "in_the_perfect_film": "Zn at 1.98 Å (4 O), Zn at 1.98 Å (4 O), In at 2.07 Å (5 O), Zn at 2.14 Å (5 O)", "moved_from_there_Å": 0.98, "in_the_perfect_film_in_r²SCAN": {"C_Q_MHz": -2.43, "η": 0.85}, "C_Q_MHz": {"r²SCAN": -2.81, "LAK": -2.75, "HSE06": -2.94}, "η": {"r²SCAN": 0.31, "LAK": 0.3, "HSE06": 0.31}}, {"nucleus": "⁶⁷Zn of atom 39", "is": "the most changed metal within 4 Å", "neighbours": "O at 1.85, 1.90 and 1.94 Å; nearest metal Zn at 2.73 Å", "from_the_defect_Å": 2.59, "in_the_perfect_film": "O at 1.93, 1.95, 1.98 and 2.04 Å; nearest metal Zn at 2.69 Å", "moved_from_there_Å": 0.54, "in_the_perfect_film_in_r²SCAN": {"C_Q_MHz": 19.2, "η": 0.77}, "C_Q_MHz": {"r²SCAN": 51.0, "LAK": 51.9, "HSE06": 51.9}, "η": {"r²SCAN": 0.51, "LAK": 0.49, "HSE06": 0.55}}], "other_atoms_within_4_Å": {"columns": "the atom (and its neighbours), its distance from the defect in Å, C_Q in MHz in the perfect film in r²SCAN, the same here in r²SCAN, LAK and HSE06, and η here in r²SCAN", "rows": ["Zn 27 (4 O, was 5 O) 2.28 15.3 15.5 15.9 15.7 0.45", "In 10 (6 O) 2.30 130 102 100 107 0.78", "O 96 (InZn3) 2.49 -2.40 -2.40 -2.20 -2.58 0.20", "Zn 63 (4 O) 2.71 19.8 20.7 21.2 21.1 0.16", "Zn 68 (5 O, was 4 O) 2.73 18.1 25.4 26.0 25.6 0.49", "O 146 (In3Zn) 2.74 1.80 1.83 1.63 1.89 0.37", "O 110 (In3Zn) 2.85 3.44 3.33 3.20 3.53 0.76", "O 116 (InZn3) 2.88 2.41 1.80 1.68 1.89 0.83", "O 89 (InZn3) 3.09 2.33 1.94 1.76 2.08 0.74", "O 131 (In2Zn2) 3.14 -0.97 -0.99 0.90 1.03 0.90", "In 11 (6 O) 3.24 -176 186 183 195 0.92", "O 120 (In2Zn2, was In3Zn2) 3.26 1.05 0.93 0.90 0.98 0.57", "Zn 18 (5 O) 3.62 14.3 20.1 20.6 20.3 0.96", "O 112 (InZn3) 3.67 3.16 4.05 3.81 4.22 0.52", "O 80 (In2Zn2) 3.82 -1.14 1.30 -1.16 1.47 0.92", "O 124 (InZn3) 3.89 1.36 1.33 1.30 1.37 0.29", "In 8 (4 O, was 5 O) 3.96 -250 -271 -268 -287 0.53"]}, "run_times": ["r²SCAN ground state, with core levels and field gradients, in VASP, 2 runs (152 to 153 atoms): 417 to 566 s each on 16 vCPUs (AMD EPYC).", "LAK ground state, with core levels and field gradients, in VASP (152 atoms): 352 s on 16 vCPUs (AMD EPYC).", "HSE06 ground state, with core levels and field gradients, in VASP (152 atoms): 2,223 s on 16 vCPUs (AMD EPYC)."]}